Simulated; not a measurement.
{"formula": "La5Mg2Sn", "space_group": "I4/mmm", "property": "magnetic ground state among collinear orders", "method": {"name": "r²SCAN", "program": "dft", "known_error": "On metals with no moment on V to Ni or in an f shell in our tests, it told rightly whether a magnet has a net moment or is an antiferromagnet in 4 of 7, gave moments to 7 of 18 that have no magnetic order, and made weak magnets' moments several times too large. Its competing phases and elements may have used any of our builds. Put on one zero, their energies agreed within 0.13 meV per atom in nine of ten, but about one magnetic run in fifty ended in another state."}, "notes": ["The moments are spins alone, and a site's is that within a sphere whose radius is about 0.4 of its atom's shortest bond.", "A label such as La1 counts that element's sites, in the structure's order.", "The values with spin–orbit coupling rest on a further run, with no atom moved and the spins started along c. All the others leave it out.", "r²SCAN can give a metal moments that are too large, or that the real one lacks, and can choose the wrong order."], "caution": "Some of these results are doubtful; see the notes after them.", "values": {"magnetic_order": "antiferromagnetic", "kind_of_order_is_decided_in_this_method": true, "net_moment_μB_per_formula_unit": 0.0, "site_moments_μB": {"La1": [0.53, -0.53], "Sn": [0.05, -0.05]}, "with_spin_orbit": {"sizes_of_spin_moments_μB": {"La": {"from": 0.0, "to": 0.56}}}, "without_it_on_the_same_k_points": {"sizes_of_spin_moments_μB": {"La": {"from": 0.0, "to": 0.56}}}, "list_of_orders": [{"order": "the ground state's order (spins opposed in all of the La1–La1 pairs at 6.97 Å and none at 7.40 Å)", "energy_meV_per_magnetic_atom": -33}, {"order": "spins opposed in half of the La1–La1 pairs at 6.97 Å and none at 7.40 Å (0.4 μB on La)", "energy_meV_per_magnetic_atom": -8.0}, {"order": "spins opposed in half of the La1–La1 pairs at 6.97 Å and all at 7.40 Å (0.2 μB on La)", "energy_meV_per_magnetic_atom": -3.0}, {"order": "no moments", "energy_meV_per_magnetic_atom": 0}]}, "structure": {"cell": {"a": 8.32, "c": 7.482}, "sites": [["La", "2a", 0, 0, 0], ["La", "8f", 0.25, 0.25, 0.25], ["Mg", "4c", 0, 0.5, 0], ["Sn", "2b", 0, 0, 0.5]], "relaxed_in": "r²SCAN", "starting_structure": "a calculated one from the Alexandria database"}, "ground_state": {"method": "r²SCAN", "program": "dft", "energy_above_hull_meV_per_atom": 90}, "notes_on_the_results": {"notes": ["By their coarse meshes of k-points, the list's energies can be several meV off.", "Another structure of this formula, one built by analogy with a form of La₅Zn₂Sn, in space group I4/mcm, lies 17 meV per atom below the crystal.", "Spins are opposed in all of the La1–La1 pairs at 6.97 Å and in none at 7.48 Å. The spins form alternating (100) layers, 4.2 Å apart.", "This is the lowest state found from ten collinear starts. The list's distances and energies, per magnetic atom, are from rougher runs with fewer k-points, on the structure relaxed from parallel spins. With the two compared states relaxed and with the full k-points, this state lies 31 meV per magnetic atom below the state without moments. The atoms that count as magnetic here are 1/5 of the La."]}}